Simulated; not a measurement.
{"formula": "MoO3", "space_group": "Pnma", "property": "point defect", "of": {"defect": "Cl on O's site", "site": ["O", "4c", 0.2256, 0.25, 0.0345]}, "method": {"name": "HSE06 supercell at one k-point, with the atoms relaxed from where r²SCAN+rVV10 left them after a search in PBEsol, and corrected for its size, with r²SCAN+rVV10's changes of energy in a larger supercell of 256 atoms", "program": "VASP 6.6.1, with our DFT code for the band gap and the permittivities, and pydefect 0.10.1 for the correction", "known_error": "Twenty donors' levels were 0.13 eV from measured ones on average, but the eight deeper than 0.1 eV were 0.3 off and the worst 1.2; those tests had no larger supercell and no relaxation in the hybrid."}, "notes": ["Only the nearest neighbours are listed, so longer bonds may be left out. An element's sites are numbered in the order in which the structure lists them.", "In such a compound of Mo, HSE06's gap may be too wide as well as too narrow, and the levels' depths err with it.", "The remaining notes are on the crystal's structure and ground state.", "A real form can lie above another if it is made at high pressure or temperature. DFT can also misrank two forms, as r²SCAN puts rutile above anatase, and hcp Co above bcc.", "The gap in r²SCAN+rVV10 is typically 20 to 30% too narrow, by our tests."], "caution": "Some of these results are doubtful; see the notes after them.", "values": {"host_band_gap_eV": 3.54, "stable_charges": [1, 0], "further_charges_may_be_stable": true, "transition_levels": [{"charges": "+1/0", "above_valence_band_eV": 2.39, "below_conduction_band_eV": 1.16}], "capture_of_a_carrier": {"charge_before": 0, "captures": "hole", "zero_phonon_line_eV": 2.39, "relaxation_energy_eV": 0.72, "mean_phonon_energy_meV": 84, "huang_rhys_factor": 8.5, "classical_barrier_to_nonradiative_capture_eV": 0.97, "emission_peak_if_radiative_eV": 1.67, "emission_width_at_300_K_eV": 0.6}}, "structure": {"cell": {"a": 13.767, "b": 3.677, "c": 3.906}, "sites": [["Mo", "4c", 0.105, 0.25, 0.0779], ["O", "4c", 0.0889, 0.25, 0.5206], ["O", "4c", 0.2256, 0.25, 0.0345], ["O", "4c", 0.4338, 0.25, 0.4999]], "relaxed_in": "r²SCAN+rVV10", "starting_structure": "a measured one from the Crystallography Open Database"}, "ground_state": {"method": "r²SCAN+rVV10", "program": "our DFT code", "energy_above_hull_meV_per_atom": 24, "magnetic_order": "none"}, "notes_on_the_results": {"notes": ["Charges from +1 to −1 were calculated, in a supercell of 128 atoms whose images lie 10.7 Å apart. There, at one mean-value k-point, away from Γ, VASP relaxed 23 defect structures with PBEsol, and then, with r²SCAN+rVV10, the best at each charge that the defect held. A relaxation stops, often at its first step in the second functional, once it is predicted to gain under 4 meV more in the first or 8 meV in the second, and that gain is counted. One that runs out of steps may have up to 50 meV left. The size correction (after Kumagai and Oba) uses a static permittivity of 7 to 29 by axis. Each of three sites of O had its own search through the charges. The numbers here are for the site O2, on which the defect costs least in r²SCAN+rVV10, to within 0.05 eV, at a charge of 0.", "VASP then relaxed the perfect cell and four of the defect's structures in HSE06, on the same lattice but without dispersion forces. The perfect cell's atoms moved by up to 0.06 Å, which gained 0.97 eV, and the defect's structures were given the same moves beforehand. The valence-band top is the perfect cell's highest level, moved by r²SCAN's step from its k-point to the true top. The gap of 3.54 eV is HSE06's by our DFT code on r²SCAN's structure, plus the 0.27 eV by which relaxing widened it at the cell's k-point.", "With r²SCAN+rVV10, VASP also relaxed the states that are stable or nearly so in a larger supercell, of 256 atoms whose images lie 15.6 Å apart, and corrected them likewise. That changed their energies by +0.01 eV at +1 and −0.04 eV at 0. HSE06 wasn't run in that cell, and its energies at those charges are given the same changes.", "As the Fermi level rises through the gap, the defect's charge goes from +1 to 0. (+1/0) lies 2.39 eV above the valence-band top and 1.16 eV below the conduction-band bottom. No negative state was found to be stable in the gap (but no starting structure put a second electron into the first one's distortion).", "Counting from the valence-band top, the study from r²SCAN+rVV10's energies, in HSE06's gap of 3.27 eV on r²SCAN's structure, has (+1/0) at 2.13 eV. That study's energy at a charge of 0 isn't plain r²SCAN's, whose self-interaction tends to spread a carrier. The trapped electron's energy is taken from its orbital, as calculated in the same structure without that carrier.", "At a charge of +1, it has 1 Mo at 2.14 Å, where O had 1 Mo at 1.65 Å. At a charge of 0, with one unpaired electron and 77% of the atoms' spin on one Mo, it has 1 Mo at 2.22 Å, where O had 1 Mo at 1.65 Å, and lies 0.3 Å off the site.", "The defect's own relaxation in HSE06 gained 0.01 eV at +1, 0.02 eV at 0 and 0.10 eV at −1. With self-interaction taken out, the study in r²SCAN traps an electron 1.14 eV from the conduction-band bottom, at a charge of 0. Methods can differ by half an eV or more on such a carrier, even on one structure.", "At a charge of 0 the defect can capture a hole from the valence-band top, which frees 2.39 eV. The atoms then move, by 1.4 amu^½ Å in mass-weighted distance, and give 0.72 eV to phonons, so the emission peaks at 1.67 eV. Of that relaxation, 0.23 eV is the correction for the cell's size, mostly for the ions' polarisation beyond it. The motion and its forces are only those within the cell. By the forces that set off that motion, the phonons' mean energy is 84 meV, and so the Huang–Rhys factor is 8.5. That makes the band 0.58 eV wide at half its height in the cold, and 0.60 eV at 300 K. The two states' parabolas cross 0.97 eV up, which is the classical barrier to capture without light. Any error in HSE06's gap passes into these energies. Stiff modes rule the phonons' mean energy, so the Huang–Rhys factor is a lower bound. In our one test, HSE06 put the emission of C in GaN 0.6 eV too low.", "At a charge of −1 the extra electrons spread widely from each of the search's usual starting structures that settled in PBEsol, whose conduction band lies too low. So three distorted starting structures were relaxed again at a k-point where that band lies 0.24 eV higher. None gave a settled structure with those electrons localised in the gap. A DX centre isn't ruled out.", "The levels on the other sites are only for information, and are from r²SCAN+rVV10's energies in the first supercell, counted from HSE06's valence-band top. On O1 it costs 0.48 eV more in mid-gap, and has (+1/0) at 1.87 eV. On O3 it costs 1.39 eV more in mid-gap, and has (+1/0) at 2.64 eV.", "The remaining notes are on the crystal's structure and ground state.", "The crystal lies 24 meV per atom above another structure of this formula, in space group P2_1/c."]}, "run_times": {"this_property": ["Our DFT code, r²SCAN single point, 2 runs (16 atoms): 12 s (50 k-points) and 14 s (196 k-points) on 4 vCPUs (Intel Xeon).", "Our DFT code, r²SCAN single point with band energies, 3 runs (16 atoms): from 7 s (50 k-points, bands at 8 k-points) to 12 s (120 k-points, bands at 4 k-points) on 4 vCPUs, summing to 29 s.", "Our DFT code, HSE06 single point with band energies (16 atoms, 50 k-points, bands at 5 k-points): 41 s on 16 vCPUs (AMD EPYC).", "Our DFT code, r²SCAN DFPT Γ-point phonons, permittivity and Born charges with their ground state (16 atoms, 50 k-points, further k-points of its own for the field's response): 2.6 min on 4 vCPUs (Intel Xeon Platinum 8488C).", "pydefect, finite-size charge corrections, 44 runs: 2 to 9 s each on 4 vCPUs, summing to 2.8 min.", "Its runs, timed or not, include those on the perfect crystal, and the semilocal search for the defect's structures."]}}